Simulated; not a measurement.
{"property": "core-level binding energies and their shifts (XPS)", "surface": "bare monoclinic HfO₂(001)", "species": "AlEt3 (triethylaluminium), adsorbed whole. Its Al is bonded to 1 O of the surface; 1 of its C is bonded to 1 Hf of the surface; 1 of its H is bonded to 1 Hf of the surface.", "structure_from": "r²SCAN+rVV10 in our DFT code relaxed it, after a search with a learned potential. It's the lowest structure found in which the adsorbate stays whole, but the search also met a lower product of a reaction. In that functional it lies at -2.74 eV from the clean slab and the free adsorbate.", "series": ["Core levels after adsorption of compounds of Al on bare monoclinic HfO₂(001), changing the ligands", "Core levels after adsorption of AlEt3 on monoclinic HfO₂(001), changing how the surface is ended"], "slab": "The slab was cut from the bulk crystal, with 4 trilayers, of which the lowest is held. Its back is bare and relaxed. Here its cell has 64 O, 32 Hf, Al, 6 C and 15 H in all, on 1.06 nm², which makes 0.95 of the added species per nm². The clean face is metastable, as a rearranged form of a slab of 96 atoms lies about 0.4 eV lower in r²SCAN+rVV10.", "definition": "A binding energy is the energy that takes one electron out of that atom's core shell, with the other electrons relaxed and the nuclei held, as in the main line of an X-ray photoelectron spectrum (XPS). It counts from the clean face's vacuum level, with the substrate's own lines held where they are on the clean face, as spectra are aligned in practice. A measured spectrum counts from the sample's Fermi level, and so lies several eV lower, so it's the distances between the lines here, the substrate's included, that compare with one. A shift is this line less the other, so that a positive one is a higher binding energy. Its initial-state part is the change in the depth of the shell's Kohn–Sham level without a hole, and its final-state part is the rest, which is negative where the hole is better screened. Satellites, multiplets and vibrations are left out.", "method": "Plane-wave PAW DFT in VASP 6.6.1, in r²SCAN, HSE06 and PBEsol, all on that one structure, with a cutoff of 450 eV, real-space projectors, Gaussian smearing of 0.05 eV, the Γ point, and the Coulomb kernel cut off across the vacuum. The PAW files are O, Hf_sv_GW, Al_GW, C and H. Each energy is the difference of two self-consistent total energies, with and without the hole (ΔSCF). The hole is spherical and has no spin, and the rest of the core is frozen. The runs have no spin. The electron leaves the slab. Our own classical correction turns the thin slab, with a hole in every cell, into a thick solid with one hole. It treats the hole as a charge in a layered dielectric (after Komsa and Pasquarello, Phys. Rev. Lett. 110, 095505, 2013), whose permittivity is the slab's own answer to a field in r²SCAN. With a hole the bands' fillings are held, with few or no empty bands, so VASP's warnings of too few bands and of their order are expected. The energy is minimised until a step gains under 3 meV, or for at most 16 steps (twice, if those still gain over 30), in PBEsol from the ground state's orbitals, and then in each other functional from the last one's. That aims at the state which grows out of the ground state, though where the hole pulls an empty level down, electrons can drift into it. Charges are Bader's, from critic2, and count the hole's own. They're only a rough guide to a shift, since a hole makes its atom's basin swell, and the border between two atoms of one element moves easily. So a species' gain of Bader electrons overstates what the hole draws from the slab, most of all where its atom is bonded to the surface. A bond here is a distance within about 0.4 Å of the sum of two covalent radii.", "scale": "The calculation gives only differences, so each functional is made to match one measured line of each element, which no shift depends on: Al 2p3/2 at 72.7 eV from the Fermi level in aluminium (as given by Preobrajenski et al., 2021), with HSE06 made to match r²SCAN on AlCl3 gas instead; C 1s at 290.84 eV in CH4 gas (as given by Wang and Chong, 2025); Hf 4f7/2 at 14.2 eV from the Fermi level in hafnium (as given by the X-Ray Data Booklet), with HSE06 made to match r²SCAN on HfCl4 gas instead; O 1s at 539.9 eV in H2O gas (as given by Ozaki et al., 2016). ", "known_errors": "Our lab check was on OH, water and small molecules on oxides, half of them on TiO₂. r²SCAN missed 14 measured shifts between two lines of one element in one sample by 0.30 eV on average, or 11% of their mean size (HSE06 by 0.31 eV and PBEsol by 0.29 eV), and by 1.1 at most, and had the right sign in 14 of the 14 of 0.2 eV or more. It missed 4 distances between lines of unlike elements by 0.34 eV on average, or 0.16% (HSE06 by 0.26 eV and PBEsol by 0.53 eV), and by 0.5 at most. That met our own marks. It had no case like this one, with such a species on this sort of substrate, so these values' errors may be larger. A transition metal's own line in a compound is less sure: r²SCAN missed 6 measured shifts of Ti, Cr, Fe and Co between gases by 0.45 eV on average, or 18% (HSE06 by 0.30 eV). The scale of Al and Hf is set in a metallic crystal, and carries over to other materials less well. On such scales r²SCAN's binding energies of gases were off from measurements by -0.1 to +0.1 eV for Sn, -1.2 to -0.3 eV for Ti, -1.1 to -0.3 eV for Cr, +0.3 to +0.4 eV for Fe and +0.2 to +0.9 eV for Co (at most 0.3%), and no other element was tested. A distance between such a line and another element's has that error too, and shifts between like compounds should be surer. On the molecules by which we chose the PAW files, r²SCAN's shifts differed on average from those of all-electron PySCF, whose whole core relaxes, by 0.15 eV for Al (6%; 6 molecules; 0.09 eV in the final-state part alone), 0.05 eV for C (1%; 10 molecules; 0.03 eV in the final-state part alone), 0.04 eV for Hf (2%; 3 molecules; 0.25 eV in the final-state part alone) and 0.03 eV for O (2%; 8 molecules; 0.05 eV in the final-state part alone). In tests on a few insulators and semiconductors, a line moved by 0.03 eV on average and 0.16 at most with the holes twice as far apart, at the same coverage (21 holes, in PBEsol); by 0.03 eV on average and 0.10 at most with a thicker slab (9 holes, in PBEsol); by 0.01 eV on average and 0.08 at most with a finer k-mesh (15 holes, in PBEsol); by 0.03 eV on average and 0.13 at most with a cutoff of 600 eV and exact projectors (9 holes, in r²SCAN). Between our thin slabs of one compound, the distance of the substrate's own lines from each other varies by up to about 0.4 eV (0.7 in SrTiO₃). No shift of a surface species from a free molecule was checked against measurements, and such a one also has the error of the face's vacuum level. The lines are for this coverage, and include the field of the species in the other cells. In three PBEsol tests outside metals, a quarter of the coverage moved a line by 0.14 to 0.37 eV, or 14 to 27% of the species' change to the vacuum level. A line also depends on its structure: bonds 0.02 Å shorter moved one molecule's Hf 4f by 0.22 eV.", "substrate": {"about": "Its own lines are of a hole on one atom near the clean slab's middle, which is only 5 Å under its outermost atoms, moved by their initial-state shifts to the mean of that element's atoms there.", "binding_energy_eV": {"Hf 4f7/2": {"r²SCAN": 22.11, "HSE06": 22.1, "PBEsol": 21.76}, "O 1s": {"r²SCAN": 536.05, "HSE06": 536.04, "PBEsol": 536.18}}, "standard_deviation_of_those_atoms'_levels_in_r²SCAN_eV": {"Hf": 0.02, "O": 0.19}, "electronic_permittivity_in_the_slab's_middle_in_r²SCAN": 4.2, "change_of_the_vacuum_level_from_the_clean_face's_in_r²SCAN_eV": -0.44}, "lines": [{"line": "Al 2p3/2", "atom": "Al1", "which_is": "Al in AlEt3, bonded to 3 C, and to O of the surface", "atoms_like_it_with_itself": 1, "bond_lengths_ang": {"C": [1.97, 1.98, 2.11], "surface O": [1.79]}, "height_over_the_clean_face's_outermost_heavy_atom_ang": 1.8, "binding_energy_eV": {"r²SCAN": 78.07, "HSE06": 78.01, "PBEsol": 77.96}, "shifts": [{"from": "free AlEt3's Al bonded to 3 C", "eV": {"r²SCAN": -0.84, "HSE06": -0.87, "PBEsol": -0.91}, "initial-state_part_in_r²SCAN_eV": 0.44, "final-state_part_in_r²SCAN_eV": -1.28}], "in_r²SCAN": {"bader_charge_without_and_with_the_hole_e": [2.32, 2.41], "species'_gain_of_bader_electrons_with_the_hole": 0.22, "correction_for_the_hole's_images_already_included_eV": 3.35}}, {"line": "C 1s", "atom": "C2", "which_is": "C in AlEt3, bonded to 2 H, C and Al, and to Hf of the surface", "atoms_like_it_with_itself": 1, "bond_lengths_ang": {"H": [1.1, 1.11], "C": [1.54], "Al": [2.11], "surface Hf": [2.48]}, "height_over_the_clean_face's_outermost_heavy_atom_ang": 1.5, "binding_energy_eV": {"r²SCAN": 289.34, "HSE06": 289.41, "PBEsol": 289.43}, "shifts": [{"from": "free AlEt3's C bonded to 2 H, C and Al", "eV": {"r²SCAN": -0.02, "HSE06": 0.01, "PBEsol": -0.05}, "initial-state_part_in_r²SCAN_eV": 1.41, "final-state_part_in_r²SCAN_eV": -1.43}], "in_r²SCAN": {"bader_charge_without_and_with_the_hole_e": [-0.73, -1.37], "species'_gain_of_bader_electrons_with_the_hole": 0.21, "correction_for_the_hole's_images_already_included_eV": 3.32}}, {"line": "C 1s", "atom": "C3", "which_is": "C in AlEt3, bonded to 2 H, C and Al", "atoms_like_it_with_itself": 2, "bond_lengths_ang": {"H": [1.1, 1.1], "C": [1.53], "Al": [1.97]}, "height_over_the_clean_face's_outermost_heavy_atom_ang": 2.8, "binding_energy_eV": {"r²SCAN": 288.72, "HSE06": 288.75, "PBEsol": 288.83}, "shifts": [{"from": "free AlEt3's C bonded to 2 H, C and Al", "eV": {"r²SCAN": -0.64, "HSE06": -0.64, "PBEsol": -0.65}, "initial-state_part_in_r²SCAN_eV": 0.34, "final-state_part_in_r²SCAN_eV": -0.98}], "in_r²SCAN": {"bader_charge_without_and_with_the_hole_e": [-0.6, -1.3], "species'_gain_of_bader_electrons_with_the_hole": 0.14, "range_of_the_like_atoms'_initial-state_shifts_from_this_one_eV": [0.0, 0.12], "correction_for_the_hole's_images_already_included_eV": 3.53}}, {"line": "C 1s", "atom": "C4", "which_is": "C in AlEt3, bonded to 3 H and C", "atoms_like_it_with_itself": 2, "bond_lengths_ang": {"H": [1.09, 1.1, 1.1], "C": [1.53]}, "height_over_the_clean_face's_outermost_heavy_atom_ang": 2.1, "binding_energy_eV": {"r²SCAN": 289.76, "HSE06": 289.77, "PBEsol": 289.74}, "shifts": [{"from": "free AlEt3's C bonded to 3 H and C", "eV": {"r²SCAN": -0.59, "HSE06": -0.58, "PBEsol": -0.62}, "initial-state_part_in_r²SCAN_eV": 0.7, "final-state_part_in_r²SCAN_eV": -1.29}], "in_r²SCAN": {"bader_charge_without_and_with_the_hole_e": [0.04, -1.08], "species'_gain_of_bader_electrons_with_the_hole": 0.12, "range_of_the_like_atoms'_initial-state_shifts_from_this_one_eV": [0.0, 0.16], "correction_for_the_hole's_images_already_included_eV": 3.42}}, {"line": "C 1s", "atom": "C5", "which_is": "C in AlEt3, bonded to 3 H and C", "atoms_like_it_with_itself": 1, "bond_lengths_ang": {"H": [1.09, 1.1, 1.12], "C": [1.53]}, "height_over_the_clean_face's_outermost_heavy_atom_ang": 1.9, "binding_energy_eV": {"r²SCAN": 290.32, "HSE06": 290.35, "PBEsol": 290.28}, "shifts": [{"from": "free AlEt3's C bonded to 3 H and C", "eV": {"r²SCAN": -0.02, "HSE06": 0.0, "PBEsol": -0.09}, "initial-state_part_in_r²SCAN_eV": 1.41, "final-state_part_in_r²SCAN_eV": -1.43}], "in_r²SCAN": {"bader_charge_without_and_with_the_hole_e": [0.07, -1.04], "species'_gain_of_bader_electrons_with_the_hole": 0.13, "correction_for_the_hole's_images_already_included_eV": 3.37}}, {"line": "Hf 4f7/2", "atom": "Hf6", "which_is": "surface Hf bonded to 5 O and H, and to C of the species", "atoms_like_it_with_itself": 1, "bond_lengths_ang": {"O": [1.98, 2.03, 2.04, 2.18, 2.43], "H": [2.32], "species C": [2.48]}, "height_over_the_clean_face's_outermost_heavy_atom_ang": -0.8, "binding_energy_eV": {"r²SCAN": 22.18, "HSE06": 22.2, "PBEsol": 21.81}, "shifts": [{"from": "the substrate's own line", "eV": {"r²SCAN": 0.07, "HSE06": 0.1, "PBEsol": 0.05}, "initial-state_part_in_r²SCAN_eV": 0.09, "final-state_part_in_r²SCAN_eV": -0.02}], "in_r²SCAN": {"bader_charge_without_and_with_the_hole_e": [2.56, 2.63], "correction_for_the_hole's_images_already_included_eV": 3.08}}, {"line": "O 1s", "atom": "O7", "which_is": "surface O bonded to 2 Hf, and to Al of the species", "atoms_like_it_with_itself": 1, "bond_lengths_ang": {"Hf": [2.04, 2.18], "species Al": [1.79]}, "height_over_the_clean_face's_outermost_heavy_atom_ang": 0.0, "binding_energy_eV": {"r²SCAN": 535.97, "HSE06": 535.93, "PBEsol": 536.05}, "shifts": [{"from": "the substrate's own line", "eV": {"r²SCAN": -0.08, "HSE06": -0.12, "PBEsol": -0.13}, "initial-state_part_in_r²SCAN_eV": -0.34, "final-state_part_in_r²SCAN_eV": 0.26}], "in_r²SCAN": {"bader_charge_without_and_with_the_hole_e": [-1.45, -0.86], "correction_for_the_hole's_images_already_included_eV": 3.14}}], "agreement_of_the_functionals": {"shifts_whose_sign_they_agree_on": 3, "shifts_whose_sign_they_disagree_on": 0, "other_shifts_within_0.1_eV_of_zero_in_one_or_more": 4, "their_mean_span": "0.05 eV, or 16% of the shifts' mean size"}, "clean_face's_top_atoms'_binding_energies_in_r²SCAN_eV": ["O bonded to 2 Hf, 0.3 Å deep: 535.15", "Hf bonded to 5 O, 0.9 Å deep: 22.14", "Hf bonded to 6 O, 1.1 Å deep: 21.97", "O bonded to 3 Hf, 1.7 Å deep: 536.33", "O bonded to 4 Hf, 2.0 Å deep: 536.36", "O bonded to 4 Hf, 2.6 Å deep: 536.13"], "structure": {"about": "In Å, with z along the outward normal. The atoms with lines are numbered, and the rest of the species and the slab's nearest atoms follow.", "cell_ang": [[10.179, 0.0, 0.0], [0.0, 10.368, 0.0], [0.0, 0.0, 24.0]], "atoms": ["Al1 0.00 0.00 0.00", "C2 0.64 -2.00 -0.22", "C3 -1.65 0.07 1.08", "C4 -2.96 -0.11 0.32", "C5 0.75 2.72 0.16", "Hf6 1.12 -1.22 -2.52", "O7 -0.25 0.29 -1.75", "C 1.36 1.36 0.50", "H 1.48 3.54 0.13", "H 0.22 2.70 -0.82", "H -0.04 3.02 0.85", "H 1.62 1.35 1.56", "H 2.31 1.24 -0.04", "H -3.02 -1.12 -0.11", "H -3.86 0.03 0.93", "H -3.06 0.63 -0.50", "H -1.67 1.05 1.58", "H -1.60 -0.66 1.90", "C 1.72 -2.24 0.84", "H 2.71 -2.05 0.43", "H 1.60 -1.57 1.70", "H 1.70 -3.26 1.23", "H -0.35 -2.22 0.22", "H 0.71 -2.85 -0.92", "O 2.25 0.19 -3.34", "O 0.33 -2.65 -3.72", "Hf -1.38 1.52 -2.94", "O 2.78 -2.34 -2.14", "O -2.45 -2.39 -2.07", "Hf 1.10 4.05 -2.62", "O -0.10 -0.12 -4.31", "O -0.14 5.35 -1.75", "O -5.28 0.14 -1.76", "O 2.71 2.86 -2.10", "Hf -4.01 -1.11 -2.63", "O -2.53 2.84 -2.03", "Hf -1.28 -3.77 -2.88", "O 0.25 2.57 -3.77", "O -2.80 0.20 -3.43", "Hf 3.79 1.40 -2.90", "Hf 1.39 0.98 -5.19", "O 3.08 -3.03 -4.82"]}, "run_times": ["the ground state of a slab in VASP, in PBEsol and then r²SCAN and then HSE06, with its answer to a field (118 atoms): 2,485 s on 16 vCPUs (AMD EPYC).", "a core hole of a slab in VASP, in PBEsol and then r²SCAN and then HSE06, 7 runs (118 atoms): 914 to 1,600 s each on 16 vCPUs (AMD EPYC, Intel Xeon)."]}